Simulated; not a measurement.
{"formula": "Ca3MgIn", "space_group": "Cmcm", "property": "relaxed structure and formation energy", "method": {"name": "r²SCAN", "program": "dft", "known_error": "On alloys and other crystals with few anions or none in our tests, it missed measured formation enthalpies by 0.05 eV per atom and volumes by 1.5% on average. Its competing phases and elements may have used any of our builds. Put on one zero, their energies agreed within 0.13 meV per atom in nine of ten, but about one magnetic run in fifty ended in another state."}, "notes": ["A learned potential took the relaxation's first steps, and DFT finished it. No distortion of lower symmetry was looked for, except any that an order of spins or orbitals brings, so the crystal may be unstable against one.", "The hull is built from a list of measured and predicted phases of these elements, in the same method. Most of those were relaxed by a learned potential and then loosely by DFT, which in a few left the potential's cell as it was.", "The states at the Fermi level are averaged over about 0.1 eV.", "A label such as Ca1 counts that element's sites, in the structure's order.", "The formation energy is relative to fcc Ca, hcp Mg and tetragonal In.", "Our list of phases has no other structure of this formula, so none was compared."], "values": {"formation_energy_eV_per_atom": -0.296, "energy_above_hull_meV_per_atom": 47, "cohesive_energy_eV_per_atom": 2.37, "band_gap_eV": 0.0, "states_at_fermi_level_per_eV_per_atom": 0.58, "unenhanced_sommerfeld_coefficient_mJ_per_K2_per_mol_of_atoms": 1.38, "density_g_per_cm3": 2.7, "volume_Å3_per_atom": 31.85, "magnetic_order": "none", "dimensions_of_bonding": 3, "is_polar": false, "nearest_neighbours_Å": {"Ca–Mg": 3.33, "Ca–In": 3.34}, "neighbours": {"Ca1": "2 Mg at 3.33 Å, 2 In at 3.34 Å and 9 Ca at 3.82 to 3.97 Å", "Ca2": "4 In at 3.36 Å, 4 Mg at 3.37 Å and 6 Ca (1 at 3.82, 1 at 3.83 and 4 at 3.89 Å)", "Ca3": "2 Mg at 3.34 Å, 2 In at 3.35 Å and 9 Ca (1 at 3.83, 4 at 3.89 and 4 at 3.96 Å)", "Mg": "8 Ca (2 at 3.33, 2 at 3.34 and 4 at 3.37 Å)", "In": "8 Ca (2 at 3.34, 2 at 3.35 and 4 at 3.36 Å) [cube]"}, "shortest_distances_of_other_pairs_Å": {"Mg–In": 3.87}, "lowest_mixture_of_other_formulas": [{"formula": "Ca8In3", "space_group": "P-1", "share_of_atoms": 0.677, "formation_energy_eV_per_atom": -0.423, "structure_is_from": "the Materials Project"}, {"formula": "CaMg2", "space_group": "P6_3/mmc", "share_of_atoms": 0.231, "formation_energy_eV_per_atom": -0.131, "structure_is_from": "the Materials Project"}, {"formula": "Ca2Mg3In", "space_group": "P6_3/mmc", "share_of_atoms": 0.092, "formation_energy_eV_per_atom": -0.287, "structure_is_from": "our own calculations"}], "energy_above_that_mixture_meV_per_atom": 47}, "structure": {"cell": {"a": 5.508, "b": 20.999, "c": 5.508}, "sites": [["Ca", "4c", 0, 0.0682, 0.25], ["Ca", "4c", 0, 0.2499, 0.25], ["Ca", "4c", 0, 0.4324, 0.25], ["Mg", "4c", 0, 0.6576, 0.25], ["In", "4c", 0, 0.8418, 0.25]], "relaxed_in": "r²SCAN", "before_relaxation": {"source": "a calculated one from the Alexandria database", "space_group": "Cmcm", "cell": {"a": 5.493, "b": 21.097, "c": 5.494}, "sites": [["Ca", "4c", 0, 0.0674, 0.25], ["Ca", "4c", 0, 0.2499, 0.25], ["Ca", "4c", 0, 0.4331, 0.25], ["Mg", "4c", 0, 0.6574, 0.25], ["In", "4c", 0, 0.8421, 0.25]]}}, "notes_on_the_results": {"notes": ["No moments survive from a start with parallel spins."]}, "run_times": {"relaxation_and_ground_state": ["The learned potential PET-MAD, first guess at the structure, which DFT may not use (10 atoms): 12 s on 4 vCPUs (AMD EPYC).", "r²SCAN single point, 4 runs (10 atoms): from 11 s (100 k-points, light settings) to 31 s (270 k-points) on 4 vCPUs, summing to 1.7 min.", "r²SCAN relaxation (10 atoms, 128 k-points, 7 steps): 14 s on 16 vCPUs (AMD EPYC).", "r²SCAN single point with band energies (10 atoms, 189 k-points, bands at 147 k-points): 14 s on 16 vCPUs (AMD EPYC).", "Together these used 15 vCPU-minutes."]}}